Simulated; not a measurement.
{"formula": "TiAl", "space_group": "P4/mmm", "property": "the elastic constants, and the bulk, shear and Young's moduli", "method": {"name": "small strains, starting from the crystal as relaxed in BEEF-vdW", "program": "VASP 6.6.1", "run_in": "BEEF-vdW", "as_run": ["VASP strained the relaxed crystal, in BEEF-vdW."], "in_general": "The cell is strained slightly along each independent direction, its atoms are relaxed, and the elastic constants are read from the stresses, in the ground state's own method and magnetic order. The moduli are Hill's means for a dense polycrystal at 0 K. They say how a perfect crystal gives at first, and nothing of when it yields or breaks. Our DFT code, VASP or ABINIT gives the forces and stresses, and our own scripts fit the constants to them. Outside our DFT code they also relax the atoms, and they correct VASP's stress for its cutoff."}, "notes": ["VASP strained the relaxed crystal, in BEEF-vdW."], "values": {"bulk_modulus_in_GPa": 117, "shear_modulus_in_GPa": 72, "Young's_modulus_in_GPa": 178}, "structure": {"cell": {"a": 2.819, "c": 4.071}, "sites": [["Ti", "1a", 0, 0, 0], ["Al", "1d", 0.5, 0.5, 0.5]], "relaxed_in": "BEEF-vdW", "starting_structure": "a calculated one from the Materials Project"}, "notes_on_the_results": {"notes": ["Elastic constants in GPa (atoms relaxed under strains of about 2%, x along a and y in the plane of a and b): C₁₁ = 208, C₁₂ = 57.3, C₁₃ = 86.6, C₃₃ = 173, C₄₄ = 115, C₆₆ = 42.2.", "A polycrystal, by Hill's mean: bulk modulus 117 GPa, shear modulus 71.6 GPa, Young's modulus 178 GPa, Poisson's ratio 0.24."]}, "run_times": {"this_calculation": ["The learned potential PET-OMat, finite-difference Hessian to precondition DFT's relaxation, 4 runs (2 atoms): 1 s each on 4 vCPUs (AMD EPYC), summing to 4 s.", "VASP, BEEF-vdW relaxation in a fixed cell for the elastic constants, 4 runs (2 atoms, 16,820 k-points, 1 step): 2.0 to 7.0 min each on 16 vCPUs, summing to 18 min.", "Together these used 4.9 vCPU-hours."]}}